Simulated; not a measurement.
{"film": "amorphous In–Ga–Zn oxide (In:Ga:Zn = 1:1:4)", "defect": "an added water molecule", "series": "Water molecules in amorphous In–Ga–Zn oxide (In:Ga:Zn = 1:1:4), from site to site", "method": "Plane-wave PAW DFT in our DFT code, at the one k-point (¼, ¼, ¼) and at the film's own fixed lattice. r²SCAN found the structures, with the middle of a smooth cutoff at 330 eV in the searches and then at 540 eV. HSE06, DD-PBE0 and HISS are single points at those structures, at 510 eV. DD-PBE0 has 1/ε∞ = 0.272 of exact exchange, by the film's calculated ε∞, and HISS is a double range-separated hybrid. An even number of electrons was relaxed without spin, and then tested for a lower magnetic state in r²SCAN, but not in the hybrids. \"HSE06, relaxed\" is no single point, but has each structure converged again in HSE06. At each charge DFT relaxed starting structures about the site. Where a first round of those gave a form of the wanted sort, with an even number of electrons, a learned potential proposed more. The lowest form of that sort was taken, which needn't be the lowest in the cell. Where hops were searched, it then settled, step by step, into any lower minimum that it reaches with its charge kept, either over less than 0.2 eV or, if that minimum is no hop away, by a way no higher than its lowest hop. The film wasn't annealed about it. Only the neutral molecule was searched, whole or split into two hydroxyls. For those, each H in turn was also tried on every O within 6 Å of the chosen one, so they needn't be neighbours. The first starts lay within about 3.5 Å of the chosen O, and were followed wherever they relaxed to. No dispersion correction was added, which would lower a molecule's energy in the film. Its turning and rattling are treated as harmonic vibrations, which is crude in a wide void. A formation energy counts from the free molecule at rest. The edges are from a 2×2×2 mesh through Γ. Electrons that spread over more than a quarter of the atoms are the band's, and give no value. Atoms' charges and spins, lengths and harmonic wavenumbers are r²SCAN's, the last with all but the defect's own atoms held. A free energy adds the ideal gases, those atoms' modes and an O₂'s spin states, less the chosen O's three modes for each O of the film that those atoms include or replace, and no other change in the film's vibrations or edges. To see whether the glass itself had relaxed, each of r²SCAN's forms was undone and relaxed, which can miss a gain. A form one hop away wasn't, and may include one. It's the end of a hop that was recorded, and others may end lower. In, Ga and Zn count as bonded to O, F or N within 2.65, 2.35 and 2.5 Å, and to Cl within 0.35 more. Two anions are bonded within 2.1 Å, or 2.3 with Cl. A metal's count of O leaves out an added O₂. Its bond to O is broken or made if it passes that length by 0.15 Å on both sides. Coordinates are in Å from the middle of the defect's anions, or from the O that has most of a lone hole, as are a form's distances to the chosen site and to other forms. The film's change leaves out any atom that is added or taken out, with its bonds.", "film's_making": "The film is modelled by 6 cubic, periodic and stoichiometric cells of 156 atoms, with no surface and no hydrogen of their own. A learned potential cooled each from a melt, at 10 K/ps from 1,900 to 700 K, at no pressure. 2 more of this film's cells were dropped for beginning to crystallise. r²SCAN relaxed the cells to zero pressure, though a cube keeps a shear stress of about 1 GPa, and aged them: it put a vacancy (neutral, and +2) or a proton at each O, or a hydride beside each metal atom, relaxed, undid that and relaxed again, and kept any form that was over 0.04 eV lower with no O–O or metal–metal bond. A wider search can still find lower ones. A sputtered or ALD film isn't made so, and its structure may differ.", "known_errors": "At 30 sites of ten such defects in three compositions, r²SCAN's search was repeated with up to twice the starts and other random shakes. Of their 55 forms, 51 kept their energy within 0.05 eV. The other four differed by 0.3 to 0.5 eV (20 to 35% of r²SCAN's mean gap), two each way, so a search can miss a lower form. In cells four times as large, relaxed again in r²SCAN at the lower cutoff and with no new search, 55 formation energies moved by 0.13 eV, and 39 levels by 0.12 (root mean squares; both about 9% of that gap). Those of charged added O, of two holes and of two trapped electrons moved by up to 0.5. At the same structures, 16 r²SCAN levels differed in VASP by 0.04 eV, and 47 formation energies by 0.08 (root mean squares; 3 and 6% of that gap).", "lab_check": "No energy or level of this defect in an amorphous film was compared with a measurement, so those and their trends with composition are unchecked. In crystals, the enthalpies of making Zn(OH)₂, GaOOH and In(OH)₃ from their metals' oxides and water vapour were compared with measured ones, at 298 K and with r²SCAN's harmonic modes. HSE06's were 20% off (0.14 eV for each H₂O; a root mean square), within our bar of 0.2 eV, DD-PBE0's 19%, HISS's 18% and r²SCAN's 6%. HSE06's changes between metals were off by 97% of the measured changes (0.2 eV), which misses our bar of 50%, mostly as it binds GaOOH's water too weakly. The other hybrids' were about as far off, and r²SCAN's by 25%.", "cell": {"atoms": "In12 Ga12 Zn48 O84", "side_Å": 12.52, "film's_density_g/cm³": 5.7}, "site": "cell 4, site 113, an O that was chosen beside its cell's widest void, though its defect then led to a lower form of the cell", "cell's_gap_eV": {"r²SCAN": 1.26, "HSE06": 2.41, "DD-PBE0": 3.32, "HISS": 3.3, "HSE06, relaxed": 2.44}, "charges": [{"charge": "0", "starting_structures": "165", "it_is": "two hydroxyls", "its_anions": [{"atom": "O", "its_metals_(and_how_many_O_each_has)": "Zn at 1.97 Å (4 O), Zn at 1.98 Å (4 O), Zn at 2.00 Å (4 O)", "Bader_charge_e": -1.29}, {"atom": "O", "its_metals_(and_how_many_O_each_has)": "Zn at 1.88 Å (4 O), Zn at 2.10 Å (5 O), Ga at 2.14 Å (5 O)", "Bader_charge_e": -1.32}], "hydrogen": [{"nearest_O_Å": 1.018, "next_O_Å": 1.45, "between_those_O_Å": 2.46, "nearest_O's_metals": "Zn at 1.88 Å (4 O), Zn at 2.10 Å (5 O), Ga at 2.14 Å (5 O)", "other_H_Å": 6.155, "Bader_charge_e": 0.63}, {"nearest_O_Å": 1.012, "next_O_Å": 1.55, "between_those_O_Å": 2.56, "nearest_O's_metals": "Zn at 1.97 Å (4 O), Zn at 1.98 Å (4 O), Zn at 2.00 Å (4 O)", "other_H_Å": 6.155, "Bader_charge_e": 0.63}], "from_the_chosen_site_Å": 5.98, "film's_change": {"furthest_move": "Zn by 1.67 Å", "move_over_0.5_Å": "3 Zn and 2 O", "bonds_broken": "4 Zn–O", "bonds_made": "1 Ga–O and 4 Zn–O"}, "its_own_atoms'_wavenumbers_cm⁻¹": [2790, 2642, 1297, 1168, 1119, 1118, 548, 461, 419, 417, 391, 273], "formation_energy_eV": {"r²SCAN": -1.53, "HSE06, relaxed": -0.98}, "to_add_for_a_free_energy_eV": {"against": "0.01 bar of H₂O", "100 °C": 0.88}}], "notes": ["Adding this defect and undoing it lowered the cell by 0.38 eV in r²SCAN, so the search began again from the lower cell, in which the chosen O may have moved, and all values are counted from that.", "HSE06's relaxation of the perfect film moved an atom by 0.9 Å, so its formation energies may include a change of the film's own."], "note_on_the_runs": "A run of rough relaxations has up to four, with the time of all and the steps of the longest.", "run_times": ["rough r²SCAN relaxations of a search, in our DFT code, 90 runs (156 to 159 atoms): 61 to 2,121 s each on 4 vCPUs (AMD EPYC, Intel Xeon).", "relaxations with a learned potential, and not DFT, 2 runs (159 atoms): 6 s each on one shared H100.", "r²SCAN relaxation and single point, in our DFT code, 5 runs (156 to 159 atoms): 152 to 244 s each on 8 vCPUs (AMD EPYC, Intel Xeon).", "single points in HSE06, DD-PBE0, HISS, with the search for lower states, in our DFT code, 3 runs (156 to 159 atoms): 525 to 676 s each on 16 vCPUs (AMD EPYC 9R45).", "HSE06 relaxation and single point, in our DFT code, 3 runs (156 to 159 atoms): 386 to 848 s each on 16 vCPUs (AMD EPYC 9R45, Intel Xeon 6975P-C, Intel Xeon Platinum 8375C).", "r²SCAN force constants by finite differences, in our DFT code, 3 runs (156 to 159 atoms): 169 to 570 s each on 8 vCPUs (AMD EPYC).", "the molecule H₂O in each method, with its modes, in our DFT code (3 atoms): 414 s on 8 vCPUs (Intel Xeon).", "rough r²SCAN relaxations of a search, in our DFT code (156 atoms): 9 s on one H200.", "single points in r²SCAN, HSE06, DD-PBE0, HISS, with the search for lower states, in our DFT code (156 atoms): 3,931 s on 32 vCPUs (Intel Xeon).", "single points in HSE06, with the search for lower states, in our DFT code (156 atoms): 38 s on one H100.", "r²SCAN relaxation and single point, in our DFT code (156 atoms): 16 s on one H200."]}